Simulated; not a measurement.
{"formula": "SrCa2Se3", "space_group": "Immm", "property": "band gap", "method": {"name": "HSE06, without phonons or spin–orbit coupling, but for the values that name the coupling", "program": "dft", "known_error": "In our tests on 150 semiconductors to which it gave 1 to 4 eV, HSE06 missed the measured gap by 0.3 eV on average, and was up to about 1 eV too narrow in ionic ones."}, "notes": ["HSE06's band edges were sought on its k-mesh, at points where the ground state's bands lie at or near their edges, and where its own levels pointed to a narrower gap. So a place that symmetry doesn't fix is usually taken from those bands, and is only rough.", "The change that spin–orbit coupling makes to the gap is from HSE06 made self-consistent with it.", "In our tests on 16 gaps under 4 eV, HSE06 with the coupling was 0.2 eV narrower than measured on average, and it can be 1 eV narrower in an ionic crystal.", "Coordinates of k are in the reciprocal axes of the conventional cell."], "caution": "The crystal's structure or ground state is in some doubt; see the notes after the results.", "values": {"band_gap_eV": 2.99, "gap_type": "indirect", "valence_top_at": "Γ", "conduction_bottom_at": "zone-boundary point k = (0, 0, 1)", "least_direct_gap_eV": 3.63, "least_direct_gap_at": "near k = (0, 0, 0.83)", "band_gap_with_spin_orbit_eV": 2.85, "least_direct_gap_with_spin_orbit_eV": 3.55}, "structure": {"cell": {"a": 4.253, "b": 6.04, "c": 12.774}, "sites": [["Sr", "2a", 0, 0, 0], ["Ca", "4i", 0, 0, 0.3337], ["Se", "2d", 0.5, 0, 0.5], ["Se", "4j", 0.5, 0, 0.174]], "relaxed_in": "r²SCAN+rVV10", "starting_structure": "a calculated one from the Alexandria database"}, "ground_state": {"method": "r²SCAN+rVV10", "program": "dft", "energy_above_hull_meV_per_atom": 15, "band_gap_eV": 2.49, "magnetic_order": "none"}, "notes_on_the_results": {"notes": ["The remaining notes are on the crystal's structure and ground state.", "Another structure of this formula, one from OQMD in space group P-3m1, lies 5 meV per atom below the crystal."]}, "run_times": {"this_property": ["HSE06 single point with band energies (6 atoms, 72 k-points, bands at 5 k-points): 15 s on 16 vCPUs (AMD EPYC).", "r²SCAN+SOC single point with band energies (6 atoms, 48 k-points, with a search for the band edges over many further k-points): 10 s on 16 vCPUs (AMD EPYC).", "HSE06+SOC single point with band energies (6 atoms, 72 k-points, bands at 1 k-point): 2.3 min on 16 vCPUs (AMD EPYC).", "r²SCAN single point, 2 runs (6 atoms): 5 s (72 k-points) and 9 s (240 k-points) on 4 vCPUs (AMD EPYC).", "r²SCAN single point with band energies, 3 runs (6 atoms, 72 k-points): from 7 s (bands at 8 k-points) to 10 s (bands at 78 k-points) on 4 vCPUs (AMD EPYC), summing to 25 s.", "Together these used 46 vCPU-minutes."]}}